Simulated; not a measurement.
{"formula": "Nb2O5", "space_group": "C2/c", "property": "point defect", "of": {"defect": "In on Nb's site"}, "method": {"name": "DD-RSH-CAM supercell at one k-point, with the atoms relaxed from where r²SCAN left them after a search in PBEsol, and corrected for its size, with r²SCAN's changes of energy in a larger supercell of 168 atoms", "program": "VASP 6.6.1, with our DFT code for the band gap and the permittivities, and pydefect 0.10.1 for the correction", "known_error": "This sort of defect wasn't checked systematically, but donors' levels deeper than 0.1 eV were 0.4 eV from measured ones on average, and anion vacancies' 0.2 eV; those tests had no larger supercell and no relaxation in the hybrid. This method failed a later check on impurities of many sorts, though it would have passed without the cases in Ge. It missed 6 of 24 measured levels, and we allowed at most a fifth. With each missed one put at a band edge, it was off by 19% of the gap on average, and a guess of mid-gap by 28%. That leaves out 82 more, which it hadn't settled or hadn't been run for. Of the 17 in hosts other than Ge it missed 3, and was off by 14%, against that guess's 25%."}, "notes": ["Charges from 0 to −2 were calculated, in a supercell of 70 atoms whose images lie 9.7 Å apart. There, at one mean-value k-point, away from Γ, VASP relaxed 28 defect structures with PBEsol, and then, with r²SCAN, the best at each charge that the defect held. A relaxation stops, often at its first step in the second functional, once it is predicted to gain under 4 meV more in the first or 8 meV in the second, and that gain is counted. One that runs out of steps may have up to 50 meV left. The size correction (after Kumagai and Oba) uses a static permittivity of 17 to 58 by axis.", "This In has no valence electron left to give once the defect's charge is −2, so at 0 the further holes are on the host's atoms. Only the nearest neighbours are listed, so longer bonds may be left out.", "The remaining notes are on the crystal's structure and ground state.", "In a wide-gap oxide of Ti, V, Nb, Ta, Mo or W, the gap in r²SCAN is typically 0 to 15% below the measured edge of absorption, by our tests."], "caution": "Some of these results are doubtful; see the notes after them.", "values": {"host_band_gap_eV": 4.9, "stable_charges": [0, -1, -2], "further_charges_may_be_stable": true, "transition_levels": [{"charges": "0/-1", "above_valence_band_eV": 1.24, "below_conduction_band_eV": 3.66}, {"charges": "-1/-2", "above_valence_band_eV": 2.2, "below_conduction_band_eV": 2.71}], "capture_of_a_carrier": {"charge_before": -1, "captures": "electron", "zero_phonon_line_eV": 2.71, "relaxation_energy_eV": 1.81, "mean_phonon_energy_meV": 51, "huang_rhys_factor": 35.5, "classical_barrier_to_nonradiative_capture_eV": 0.11, "emission_peak_if_radiative_eV": 0.89, "emission_width_at_300_K_eV": 0.82}}, "structure": {"cell": {"a": 12.795, "b": 4.893, "c": 5.579, "beta": 104.56}, "sites": [["Nb", "8f", 0.1403, 0.2423, 0.251], ["O", "4e", 0, 0.1058, 0.25], ["O", "8f", 0.1099, 0.4453, 0.9733], ["O", "8f", 0.2055, 0.07, 0.6281]], "relaxed_in": "r²SCAN", "starting_structure": "a measured one from the Crystallography Open Database"}, "ground_state": {"method": "r²SCAN", "program": "our DFT code", "energy_above_hull_meV_per_atom": 0, "magnetic_order": "none"}, "notes_on_the_results": {"notes": ["VASP then relaxed the perfect cell and three of the defect's structures in DD-RSH-CAM, on the same lattice. The perfect cell's atoms moved by up to 0.09 Å, which gained 0.52 eV, and the defect's structures were given the same moves beforehand. The valence-band top is the perfect cell's highest level, moved by r²SCAN's step from its k-point to the true top. The gap of 4.90 eV is DD-RSH-CAM's by our DFT code on r²SCAN's structure, plus the 0.04 eV by which relaxing widened it at the cell's k-point. DD-RSH-CAM's share of exact exchange falls from 100% at short range to 18% at long range, which is the inverse of the crystal's electronic permittivity, and is half way between at 0.3 Å. Where a band edge is made of d levels whose shell isn't full, DD-RSH-CAM's gap can be far too wide: by 1 to 3 eV in the monoxides from MnO to NiO (Liu et al., 2020, J. Phys.: Condens. Matter 32, 015502). In our tests it is 0.7 eV too wide in TiO₂, whose shell is empty, and in LiCoO₂, whose cobalt has no moment, it is 6.5 eV where HSE06 gives 4.2.", "With r²SCAN, VASP also relaxed the states that are stable or nearly so in a larger supercell, of 168 atoms whose images lie 12.8 Å apart, and corrected them likewise. That changed their energies by +0.04 eV at 0, +0.03 eV at −1 and +0.10 eV at −2. DD-RSH-CAM wasn't run in that cell, and its energies at those charges are given the same changes.", "As the Fermi level rises through the gap, the defect's charge goes from 0 to −1, then −2. (0/−1) lies 1.24 eV above the valence-band top and 3.66 eV below the conduction-band bottom. (−1/−2) lies 2.20 eV above the valence-band top and 2.71 eV below the conduction-band bottom. No positive state was found to be stable in the gap.", "Counting from the valence-band top, the study from r²SCAN's energies, in HSE06's gap of 4.1 eV, has (0/−1) unsettled at 0.86 eV; (−1/−2) at 1.12 eV. That puts (−1/−2) 2.95 eV below HSE06's conduction-band bottom. That study's energy at a charge of −1 isn't plain r²SCAN's, whose self-interaction tends to spread a carrier. The trapped hole's energy is taken from its orbital, as calculated in the same structure without that carrier.", "At a charge of −2, it has 6 O at 2.05 to 2.20 Å, where Nb had 6 O at 1.78 to 2.22 Å. At a charge of −1, with one unpaired electron and 81% of the atoms' spin on one O, it has 6 O at 2.07 to 2.19 Å, where Nb had 6 O at 1.78 to 2.22 Å. At a charge of 0, it has 6 O at 2.01 to 2.30 Å, where Nb had 6 O at 1.78 to 2.22 Å, and one O atom has moved 0.8 Å off its site, and two O have formed a bond of 1.46 Å.", "The defect's own relaxation in DD-RSH-CAM gained 0.07 eV at 0, 0.06 eV at −1 and 0.04 eV at −2. With self-interaction taken out, the study in r²SCAN traps a hole 1.12 eV from the valence-band top, at a charge of −1. Methods can differ by half an eV or more on such a carrier, even on one structure.", "At a charge of −1 the defect can capture an electron from the conduction-band bottom, which frees 2.71 eV. The atoms then move, by 3.0 amu^½ Å in mass-weighted distance, and give 1.81 eV to phonons, so the emission peaks at 0.89 eV. Of that relaxation, 0.35 eV is the correction for the cell's size, mostly for the ions' polarisation beyond it. The motion and its forces are only those within the cell. By the forces that set off that motion, the phonons' mean energy is 51 meV, and so the Huang–Rhys factor is 35. That makes the band 0.72 eV wide at half its height in the cold, and 0.82 eV at 300 K. The two states' parabolas cross 0.11 eV up, which is the classical barrier to capture without light. Any error in DD-RSH-CAM's gap passes into these energies. Stiff modes rule the phonons' mean energy, so the Huang–Rhys factor is a lower bound. This hybrid's light wasn't checked against measurement.", "No run was made at a positive charge, since the search stops where PBEsol shows no level of the defect's own for more holes, so such a state isn't ruled out.", "The functionals r²SCAN, HSE06 and DD-RSH-CAM agree that this defect can turn negative (an acceptor level), and that it is stable at a charge of 0, −1 and −2. A level counts here however deep it is, and needn't dope the crystal. Further charges may be stable in each. Of the levels that can be compared, (−1/−2) differs most: r²SCAN, HSE06 and DD-RSH-CAM put it 28%, 32% and 45% of the way up their gaps, and differ by 17% of the gap. Levels that aren't settled in r²SCAN are left out of this comparison, and the functionals may differ more on those. These results aren't independent: each hybrid starts from r²SCAN's structures and spins and tries no other charge, and r²SCAN takes HSE06's band edges."]}, "run_times": {"this_property": ["Our DFT code, r²SCAN DFPT permittivity and Born charges with their ground state (14 atoms, 60 k-points, further k-points of its own for the field's response): 11 s on 16 vCPUs (AMD EPYC).", "Our DFT code, RPA@r²SCAN dielectric matrix at one q-point with its ground state (14 atoms, 6 k-points, 705 empty bands, 150 eV screening cutoff): 11 s on 16 vCPUs (AMD EPYC).", "Our DFT code, DD-RSH-CAM single point (14 atoms, 36 k-points): 30 s on 16 vCPUs (AMD EPYC).", "Our DFT code, DD-RSH-CAM's screened stand-in single point with band energies (14 atoms, 36 k-points, bands at 7 k-points): 64 s on 16 vCPUs (AMD EPYC).", "Our DFT code, r²SCAN single point (14 atoms, 60 k-points): 4 s on 4 vCPUs (AMD EPYC).", "Our DFT code, HSE06 single point with band energies (14 atoms, 36 k-points, bands at 7 k-points): 54 s on 16 vCPUs (AMD EPYC).", "Our DFT code, r²SCAN single point with band energies (14 atoms, 120 k-points, bands at 4 k-points): 5 s on 4 vCPUs (AMD EPYC).", "Our DFT code, r²SCAN DFPT Γ-point phonons, permittivity and Born charges with their ground state (14 atoms, 60 k-points, further k-points of its own for the field's response): 16 s on 16 vCPUs (AMD EPYC).", "pydefect, finite-size charge corrections, 21 runs: 2 to 6 s each on 4 vCPUs (AMD EPYC), summing to 61 s.", "Its runs, timed or not, include those on the perfect crystal, and the semilocal search for the defect's structures."]}}